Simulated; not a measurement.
{"formula": "C5H6N10O", "space_group": "P-1", "property": "spin–orbit splittings at the band edges", "method": {"name": "r²SCAN with spin–orbit coupling", "program": "dft", "known_error": "In our tests on 11 semiconductors with no atom heavier than tellurium, r²SCAN's split-off energies were typically 5% under the measured ones (in Carrier and Wei, arXiv:cond-mat/0403409), while its gaps are usually too narrow, and its spin splittings have had only one test against measurement (Sakano et al., arXiv:1205.3005)."}, "notes": ["The bands, and so the gap, were made self-consistent with spin–orbit coupling, with no atom moved.", "The crystal has an inversion, which with time reversal keeps every level twofold, so no band's spins are split.", "Coordinates of k are in the reciprocal axes of the conventional cell.", "The remaining notes are on the crystal's structure and ground state.", "In a crystal of molecules, the gap in r²SCAN+rVV10 was typically 35 to 45% narrower than by G₀W₀ in our tests."], "values": {"r²SCAN_gap_without_the_coupling_eV": 2.38, "r²SCAN_gap_with_the_coupling_eV": 2.38, "valence_top_at": "near k = (0.42, 0.08, −0.5)", "conduction_bottom_at": "zone-boundary point k = (0.5, 0.5, −0.5)", "valence_spin_splitting_meV": 0, "valence_spin_splitting_coefficient_α_eV_Å": 0, "conduction_spin_splitting_meV": 0, "conduction_spin_splitting_coefficient_α_eV_Å": 0}, "structure": {"cell": {"a": 6.743, "b": 8.048, "c": 8.45, "alpha": 109.57, "beta": 109.63, "gamma": 92.27}, "sites": [["C", "2i", 0.039, 0.4064, 0.2077], ["C", "2i", 0.0378, 0.8311, 0.3541], ["C", "2i", 0.067, 0.7665, 0.498], ["C", "2i", 0.1616, 0.1583, 0.7723], ["C", "2i", 0.2203, 0.6859, 0.7277], ["H", "2i", 0.2335, 0.4906, 0.1107], ["H", "2i", 0.3385, 0.3687, 0.2411], ["H", "2i", 0.369, 0.2875, 0.7166], ["H", "2i", 0.4772, 0.2411, 0.9059], ["H", "2i", 0.4563, 0.7095, 0.4804], ["H", "2i", 0.4898, 0.087, 0.3616], ["O", "2i", 0.1018, 0.9405, 0.1763], ["N", "2i", 0.0051, 0.666, 0.6794], ["N", "2i", 0.0951, 0.2857, 0.465], ["N", "2i", 0.1192, 0.0897, 0.8808], ["N", "2i", 0.1443, 0.573, 0.9002], ["N", "2i", 0.1948, 0.8921, 0.319], ["N", "2i", 0.2403, 0.4588, 0.2201], ["N", "2i", 0.2628, 0.7519, 0.6114], ["N", "2i", 0.3141, 0.6314, 0.8589], ["N", "2i", 0.3612, 0.2008, 0.7785], ["N", "2i", 0.4667, 0.7801, 0.6089]], "relaxed_in": "r²SCAN+rVV10", "starting_structure": "a measured one from the Crystallography Open Database"}, "ground_state": {"method": "r²SCAN+rVV10", "program": "dft", "energy_above_hull_meV_per_atom": 375, "magnetic_order": "none"}, "notes_on_the_results": {"notes": ["Without the coupling, neither edge is a threefold level that lies clear of the other bands, so no split-off energy is given."]}, "run_times": {"this_property": ["r²SCAN single point, 2 runs (44 atoms): 7 s (36 k-points) and 14 s (120 k-points) on 16 vCPUs (AMD EPYC).", "r²SCAN single point with band energies, 2 runs (44 atoms, 36 k-points): 12 s (bands at 59 k-points) and 19 s (bands at 126 k-points) on 16 vCPUs (AMD EPYC).", "r²SCAN+SOC single point with band energies (44 atoms, 36 k-points, with a search for the band edges over many further k-points): 17 s on 16 vCPUs (AMD EPYC).", "Together these used 18 vCPU-minutes."]}}